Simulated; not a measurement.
{"formula": "Rb2CeCl8", "space_group": "C2/m", "property": "band gap", "method": {"name": "HSE06, without phonons or spin–orbit coupling, but for the values that name the coupling", "program": "dft", "known_error": "In our three tests on gaps that end in an empty f level, HSE06 without spin–orbit coupling lay 0 to 1.1 eV above the measured optical gap."}, "notes": ["Coordinates of k are in the reciprocal axes of the conventional cell."], "caution": "The crystal's structure or ground state is in some doubt; see the notes after the results.", "values": {"band_gap_eV": 2.91, "gap_type": "direct", "valence_top_at": "zone-boundary point k = (0, 0, 0.5)", "conduction_bottom_at": "zone-boundary point k = (0, 0, 0.5)", "least_direct_gap_eV": 2.91, "band_gap_with_spin_orbit_eV": 2.82}, "structure": {"cell": {"a": 10.148, "b": 9.109, "c": 8.286, "beta": 111.77}, "sites": [["Rb", "4i", 0.2334, 0, 0.6225], ["Ce", "2a", 0, 0, 0], ["Cl", "4i", 0.2629, 0, 0.0168], ["Cl", "4i", 0.4281, 0, 0.3738], ["Cl", "8j", 0.0647, 0.1919, 0.2566]], "relaxed_in": "r²SCAN+rVV10", "starting_structure": "a calculated one from the Alexandria database"}, "ground_state": {"method": "r²SCAN+rVV10", "program": "dft", "energy_above_hull_meV_per_atom": 50, "band_gap_eV": 1.47, "magnetic_order": "none"}, "notes_on_the_results": {"notes": ["The conduction bands are as low at the zone-boundary point k = (0.5, 0.5, −0.5), to within 0.01 eV.", "The gap with spin–orbit coupling is HSE06's, less the 0.09 eV that the coupling takes from the gap in r²SCAN on this structure.", "The remaining notes are on the crystal's structure and ground state.", "The crystal's relaxation moved far from the starting structure."]}, "run_times": {"this_property": ["HSE06 single point with band energies (11 atoms, 45 k-points, bands at 5 k-points): 2.4 min on 16 vCPUs (AMD EPYC).", "r²SCAN single point, 2 runs (11 atoms): 15 s (32 k-points) and 37 s (147 k-points) on 4 vCPUs (Intel Xeon).", "r²SCAN single point with band energies (11 atoms, 32 k-points, bands at 49 k-points): 8 s on 16 vCPUs (AMD EPYC).", "r²SCAN single point with band energies (11 atoms, 32 k-points, bands at 10 k-points): 11 s on 4 vCPUs (Intel Xeon).", "r²SCAN+SOC single point with band energies (11 atoms, 32 k-points, with a search for the band edges over many further k-points): 9 s on 16 vCPUs (AMD EPYC).", "Together these used 47 vCPU-minutes.", "Of these, the runs added for a study of the band edges with spin–orbit coupling (methods run: r²SCAN, r²SCAN+SOC) used 8.7 vCPU-minutes.", "A calculation may also rest on runs that weren't added for it."]}}